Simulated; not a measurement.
{"formula": "Rb3Ce2MgSe6", "space_group": "C2/m", "property": "Bader charges", "method": {"name": "r²SCAN+rVV10, with Bader's analysis of the density", "program": "our DFT code", "known_error": "In our tests on over 100 crystals, our DFT code's and VASP's mean charges of an element differed by 0.01 e in the median, and by about 0.3 e at most, in perchlorates, where our DFT code's match a calculation with all the electrons."}, "notes": ["A Bader charge is not an oxidation state: in a salt it's usually smaller, and in an alloy it also counts how the atoms share the space.", "Our own script averages the atoms' charges, and gives any maximum of the density on a bond between two like atoms of a non-metal or metalloid to those atoms.", "Electrons between the atoms, as in an electride, count as an atom's unless the density has a maximum there.", "The remaining notes are on the crystal's structure and ground state.", "r²SCAN leaves the 4f electron of trivalent Ce at the Fermi level, which can make an insulator a metal. A partly filled 4f shell has several states in r²SCAN, and a calculation can end in one that is up to 0.1 eV per atom above the lowest.", "r²SCAN+rVV10 can give a metal moments that are too large, or that the real one lacks, and can choose the wrong order."], "caution": "The crystal's structure or ground state is in some doubt; see the notes after the results.", "structure": {"cell": {"a": 7.34, "b": 12.721, "c": 8.239, "beta": 107.33}, "sites": [["Rb", "2a", 0, 0, 0], ["Rb", "4g", 0, 0.333, 0], ["Ce", "4h", 0, 0.1666, 0.5], ["Mg", "2d", 0, 0.5, 0.5], ["Se", "4i", 0.2393, 0, 0.6962], ["Se", "8j", 0.2282, 0.3368, 0.6957]], "relaxed_in": "r²SCAN+rVV10", "starting_structure": "a calculated one from the Alexandria database"}, "values": {"mean_charges_e": {"Rb": 0.78, "Ce": 1.87, "Mg": 1.69, "Se": -1.3}, "mean_basin_volumes_Å3": {"Rb": 28.4, "Ce": 20.3, "Mg": 6.8, "Se": 39.1}}, "ground_state": {"method": "r²SCAN+rVV10", "program": "our DFT code", "energy_above_hull_meV_per_atom": 20, "magnetic_order": "antiferromagnetic", "kind_of_order_is_decided_in_this_method": false}, "notes_on_the_results": {"notes": ["The remaining notes are on the crystal's structure and ground state.", "The magnetic order is undecided, since the states that were compared may fill their orbitals differently.", "The ground state's Fermi level lies less than 0.1 eV above a gap of about 0.9 eV, with 2 electrons between them for every 24 atoms, and less than 0.1 eV below a gap of about 0.6 eV, with 2 holes between them for every 24 atoms."]}, "run_times": {"this_property": ["Our DFT code, r²SCAN+rVV10 single point with Bader charges (24 atoms, 120 k-points, spin-polarised): 7.0 min on 16 vCPUs (Intel Xeon)."]}}